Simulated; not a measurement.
{"formula": "HoYAg2Te4", "space_group": "Cmm2", "property": "band gap", "method": {"name": "HSE06, without phonons or spin–orbit coupling, but for the values that name the coupling", "program": "our DFT code", "known_error": "In our tests on 80 compounds of Cu or Ag, HSE06 missed the measured gap by 0.35 eV on average, and was usually too narrow."}, "notes": ["HSE06's band edges were sought on its k-mesh, at points where the ground state's bands lie at or near their edges, and where its own levels pointed to a narrower gap. So a place that symmetry doesn't fix is usually taken from those bands, and is only rough.", "Real 4f levels can lie within the gap, and absorb light below it.", "Coordinates of k are in the reciprocal axes of the conventional cell.", "The remaining notes are on the crystal's structure and ground state.", "Ho is calculated as trivalent, with its 4f electrons held in the core, so their moment and levels are left out. Its PAW file is pslibrary's, regenerated with an added f projector that was set by agreement with VASP.", "The ground state's values with spin–orbit coupling are our DFT code's without it, plus the changes that VASP finds in r²SCAN, since our DFT code can't add it with our PAW files that hold 4f electrons in the core."], "values": {"band_gap_eV": 1.43, "gap_type": "indirect", "valence_top_at": "Γ", "conduction_bottom_at": "near k = (0, 0, 0.05)", "least_direct_gap_eV": 1.48, "least_direct_gap_at": "near k = (0, 0, 0.05)", "band_gap_with_spin_orbit_eV": 1.38, "least_direct_gap_with_spin_orbit_eV": 1.43}, "structure": {"cell": {"a": 10.029, "b": 10.031, "c": 4.619}, "sites": [["Ag", "4c", 0.25, 0.25, 0], ["Ho", "2a", 0, 0, 0.1978], ["Y", "2b", 0, 0.5, 0.802], ["Te", "4d", 0.2016, 0, 0.7119], ["Te", "4e", 0, 0.2963, 0.2898]], "relaxed_in": "r²SCAN+rVV10", "starting_structure": "a calculated one from the Open Quantum Materials Database"}, "ground_state": {"method": "r²SCAN+rVV10", "program": "our DFT code", "energy_above_hull_meV_per_atom": 1, "band_gap_eV": 1.06, "band_gap_with_spin_orbit_eV": 1.01, "magnetic_order_without_4f_moments": "none"}, "notes_on_the_results": {"notes": ["At their nearest, the two edges' k-points lie 0.06 Å⁻¹ apart.", "The gap with spin–orbit coupling is HSE06's, less the 0.05 eV that the coupling takes from the gap in VASP's r²SCAN on this structure. That is only an estimate. The least direct gap with it is estimated in the same way. The coupling can't be added in our DFT code, since our PAW files with 4f electrons in the core are only scalar-relativistic."]}, "run_times": {"this_property": ["Our DFT code, HSE06 single point with band energies (8 atoms, 64 k-points, bands at 2 k-points): 96 s on 16 vCPUs (Intel Xeon)."]}}